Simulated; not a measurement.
{"formula": "Cs2SrCaBr6", "space_group": "Fm-3m", "property": "electric field gradients and quadrupole couplings", "method": {"name": "r²SCAN+rVV10", "program": "dft", "known_error": "In our tests on 74 crystals, 83 quadrupole couplings of various elements lay typically 10% from the measured ones, and within 25% four times in five, though small ones can be far off."}, "notes": ["The gradients are for atoms at rest. Vzz is the tensor's principal value of largest size. A coupling is the size of eQVzz/h, for the isotope's tabulated quadrupole moment Q (Stone, IAEA, INDC(NDS)-0833, 2021).", "The remaining notes are on the crystal's structure and ground state.", "The gap of a halide in r²SCAN+rVV10 is typically 25 to 35% too narrow, by our tests."], "values": {"sites": {"Cs": {"Vzz_1e21_V_per_m2": 0.0}, "Sr": {"Vzz_1e21_V_per_m2": 0.0}, "Ca": {"Vzz_1e21_V_per_m2": 0.0}, "Br": {"Vzz_1e21_V_per_m2": 5.46, "asymmetry": 0.0, "Vzz_axis": "along ⟨100⟩ (along its bonds to Ca and Sr)", "isotope": "79Br", "quadrupole_coupling_size_MHz": 40.8, "highest_NQR_line_MHz": 20.4}}}, "structure": {"cell": {"a": 11.561}, "sites": [["Cs", "8c", 0.25, 0.25, 0.25], ["Sr", "4a", 0, 0, 0], ["Ca", "4b", 0.5, 0.5, 0.5], ["Br", "24e", 0.2555, 0, 0]], "relaxed_in": "r²SCAN+rVV10", "starting_structure": "a calculated one from the Alexandria database"}, "ground_state": {"method": "r²SCAN+rVV10", "program": "dft", "energy_above_hull_meV_per_atom": 22, "magnetic_order": "none"}, "notes_on_the_results": {"notes": ["Among the atoms of Br, Vzz lies along 3 different directions.", "By Löwdin's projections, Br's p orbital along the axis of Vzz holds 1.79 electrons, and the two across it 1.85 each on average. These counts move charge from anions to cations, so they compare only between sites with like neighbours, and to about 0.03 electron. In our tests an imbalance of under 0.2 electron followed the gradient poorly."]}, "run_times": {"this_property": ["r²SCAN+rVV10 single point with electric field gradients (10 atoms, 5×5×5 k-mesh): 19 s on 4 vCPUs (Intel Xeon).", "r²SCAN+rVV10 single point (10 atoms, 5×5×5 k-mesh): 25 s on 4 vCPUs (Intel Xeon).", "Together these used 2.9 vCPU-minutes."]}}